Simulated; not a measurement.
{"series": "Ions by the loss of X from CH2IX, in the gas", "what_changes": "the ligand X", "about": "These values are gathered from the members' own records, and the series may have further members that aren't given here. A pair of members is compared in the methods that have both. The methods disagree on it if two put it in opposite orders, each by more than any stated margin, and it's otherwise too close to tell if one is within that margin. Signs are counted likewise. A percentage is null where the mean size is within the margin. Agreement between methods doesn't show that they're right.", "quantities": [{"quantity": "the threshold at 0 K of dissociative attachment, with the electron on what is lost, in eV", "methods_and_checks": ["A threshold is the least energy that an electron has to bring for the parts at rest, with no barrier or resonance calculated, and a negative one means that the step gives out energy. Single points in PySCF, in a triple-zeta basis with diffuse functions (quadruple zeta for CCSD(T)), on ωB97X-D3(BJ) structures, with a shared spin–orbit shift and, unless the value is vertical, zero-point energy. A member may never have been made. Each ion has the lowest form that any start reached. Other isomers weren't searched for, and may lie lower. Thresholds of attachment aren't checked against measurements."], "members": [{"member": "e⁻ + CH2FI → CH2I + F⁻ (X = F)", "ωB97M-V": 1.3, "PBE0-D3(BJ)": 1.29, "r²SCAN-D4": 1.18, "B2GP-PLYP-D3(BJ)": 1.17, "CCSD(T)": 1.22}, {"member": "e⁻ + CH2ClI → CH2I + Cl⁻ (X = Cl)", "ωB97M-V": -0.2, "PBE0-D3(BJ)": -0.19, "r²SCAN-D4": -0.37, "B2GP-PLYP-D3(BJ)": -0.23, "CCSD(T)": -0.21}, {"member": "e⁻ + CH2BrI → CH2I + Br⁻ (X = Br)", "ωB97M-V": -0.54, "PBE0-D3(BJ)": -0.55, "r²SCAN-D4": -0.72, "B2GP-PLYP-D3(BJ)": -0.54, "CCSD(T)": -0.56}], "agreement": {"margin": 0.05, "all methods": {"on_each_member's_sign": {"agree": 3, "disagree": 0}, "on_each_pair's_order": {"agree": 3, "disagree": 0}}, "PBE0-D3(BJ) against ωB97M-V": {"on_each_member's_sign": {"agree": 3, "disagree": 0}, "on_each_pair's_order": {"agree": 3, "disagree": 0}, "mean_difference": -0.00333, "mean_absolute_difference_as_percent_of_the_mean_size": 1.5, "mean_absolute_difference_in_changes_between_members_as_percent_of_their_mean_size": 1.1}, "r²SCAN-D4 against ωB97M-V": {"on_each_member's_sign": {"agree": 3, "disagree": 0}, "on_each_pair's_order": {"agree": 3, "disagree": 0}, "mean_difference": -0.157, "mean_absolute_difference_as_percent_of_the_mean_size": 23.0, "mean_absolute_difference_in_changes_between_members_as_percent_of_their_mean_size": 3.3}, "B2GP-PLYP-D3(BJ) against ωB97M-V": {"on_each_member's_sign": {"agree": 3, "disagree": 0}, "on_each_pair's_order": {"agree": 3, "disagree": 0}, "mean_difference": -0.0533, "mean_absolute_difference_as_percent_of_the_mean_size": 7.8, "mean_absolute_difference_in_changes_between_members_as_percent_of_their_mean_size": 7.1}, "CCSD(T) against ωB97M-V": {"on_each_member's_sign": {"agree": 3, "disagree": 0}, "on_each_pair's_order": {"agree": 3, "disagree": 0}, "mean_difference": -0.0367, "mean_absolute_difference_as_percent_of_the_mean_size": 5.4, "mean_absolute_difference_in_changes_between_members_as_percent_of_their_mean_size": 3.8}}}, {"quantity": "the threshold at 0 K of dissociative ionisation, in eV", "methods_and_checks": ["A threshold is the least energy that an electron has to bring for the parts at rest, with no barrier or resonance calculated, and a negative one means that the step gives out energy. Single points in PySCF, in a triple-zeta basis with diffuse functions (quadruple zeta for CCSD(T)), on ωB97X-D3(BJ) structures, with a shared spin–orbit shift and, unless the value is vertical, zero-point energy. A member may never have been made. Each ion has the lowest form that any start reached. Other isomers weren't searched for, and may lie lower. The check that follows covers only the members that are marked as within it. On 16 measured thresholds of dissociative ionisation (of halomethanes, three hydrides and three carbonyls), ωB97M-V is off by a mean of 0.25 eV (2.1%), which passes the limit of 3% that was set beforehand, as do its trends."], "members": [{"member": "e⁻ + CH2FI → CH2I⁺ + F + 2 e⁻ (X = F)", "note": "It's within the check.", "ωB97M-V": 12.99, "PBE0-D3(BJ)": 12.97, "r²SCAN-D4": 12.99, "B2GP-PLYP-D3(BJ)": 12.82, "CCSD(T)": 12.82}, {"member": "e⁻ + CH2ClI → CH2I⁺ + Cl + 2 e⁻ (X = Cl)", "note": "It's within the check.", "ωB97M-V": 11.74, "PBE0-D3(BJ)": 11.79, "r²SCAN-D4": 11.73, "B2GP-PLYP-D3(BJ)": 11.58, "CCSD(T)": 11.57}, {"member": "e⁻ + CH2BrI → CH2I⁺ + Br + 2 e⁻ (X = Br)", "note": "It's within the check.", "ωB97M-V": 11.05, "PBE0-D3(BJ)": 11.18, "r²SCAN-D4": 11.13, "B2GP-PLYP-D3(BJ)": 10.99, "CCSD(T)": 10.96}], "agreement": {"margin": 0.05, "all methods": {"on_each_member's_sign": {"agree": 3, "disagree": 0}, "on_each_pair's_order": {"agree": 3, "disagree": 0}}, "PBE0-D3(BJ) against ωB97M-V": {"on_each_member's_sign": {"agree": 3, "disagree": 0}, "on_each_pair's_order": {"agree": 3, "disagree": 0}, "mean_difference": 0.0533, "mean_absolute_difference_as_percent_of_the_mean_size": 0.6, "mean_absolute_difference_in_changes_between_members_as_percent_of_their_mean_size": 7.7}, "r²SCAN-D4 against ωB97M-V": {"on_each_member's_sign": {"agree": 3, "disagree": 0}, "on_each_pair's_order": {"agree": 3, "disagree": 0}, "mean_difference": 0.0233, "mean_absolute_difference_as_percent_of_the_mean_size": 0.3, "mean_absolute_difference_in_changes_between_members_as_percent_of_their_mean_size": 4.6}, "B2GP-PLYP-D3(BJ) against ωB97M-V": {"on_each_member's_sign": {"agree": 3, "disagree": 0}, "on_each_pair's_order": {"agree": 3, "disagree": 0}, "mean_difference": -0.13, "mean_absolute_difference_as_percent_of_the_mean_size": 1.1, "mean_absolute_difference_in_changes_between_members_as_percent_of_their_mean_size": 5.7}, "CCSD(T) against ωB97M-V": {"on_each_member's_sign": {"agree": 3, "disagree": 0}, "on_each_pair's_order": {"agree": 3, "disagree": 0}, "mean_difference": -0.143, "mean_absolute_difference_as_percent_of_the_mean_size": 1.2, "mean_absolute_difference_in_changes_between_members_as_percent_of_their_mean_size": 4.1}}}, {"quantity": "the threshold at 0 K of dissociative attachment, with the electron on what remains, in eV", "methods_and_checks": ["A threshold is the least energy that an electron has to bring for the parts at rest, with no barrier or resonance calculated, and a negative one means that the step gives out energy. Single points in PySCF, in a triple-zeta basis with diffuse functions (quadruple zeta for CCSD(T)), on ωB97X-D3(BJ) structures, with a shared spin–orbit shift and, unless the value is vertical, zero-point energy. A member may never have been made. Each ion has the lowest form that any start reached. Other isomers weren't searched for, and may lie lower. Thresholds of attachment aren't checked against measurements."], "members": [{"member": "e⁻ + CH2FI → CH2I⁻ + F (X = F)", "ωB97M-V": 3.51, "PBE0-D3(BJ)": 3.53, "r²SCAN-D4": 3.53, "B2GP-PLYP-D3(BJ)": 3.5, "CCSD(T)": 3.44}, {"member": "e⁻ + CH2ClI → CH2I⁻ + Cl (X = Cl)", "ωB97M-V": 2.27, "PBE0-D3(BJ)": 2.35, "r²SCAN-D4": 2.26, "B2GP-PLYP-D3(BJ)": 2.26, "CCSD(T)": 2.19}, {"member": "e⁻ + CH2BrI → CH2I⁻ + Br (X = Br)", "ωB97M-V": 1.57, "PBE0-D3(BJ)": 1.74, "r²SCAN-D4": 1.67, "B2GP-PLYP-D3(BJ)": 1.67, "CCSD(T)": 1.58}], "agreement": {"margin": 0.05, "all methods": {"on_each_member's_sign": {"agree": 3, "disagree": 0}, "on_each_pair's_order": {"agree": 3, "disagree": 0}}, "PBE0-D3(BJ) against ωB97M-V": {"on_each_member's_sign": {"agree": 3, "disagree": 0}, "on_each_pair's_order": {"agree": 3, "disagree": 0}, "mean_difference": 0.09, "mean_absolute_difference_as_percent_of_the_mean_size": 3.7, "mean_absolute_difference_in_changes_between_members_as_percent_of_their_mean_size": 7.7}, "r²SCAN-D4 against ωB97M-V": {"on_each_member's_sign": {"agree": 3, "disagree": 0}, "on_each_pair's_order": {"agree": 3, "disagree": 0}, "mean_difference": 0.0367, "mean_absolute_difference_as_percent_of_the_mean_size": 1.8, "mean_absolute_difference_in_changes_between_members_as_percent_of_their_mean_size": 5.7}, "B2GP-PLYP-D3(BJ) against ωB97M-V": {"on_each_member's_sign": {"agree": 3, "disagree": 0}, "on_each_pair's_order": {"agree": 3, "disagree": 0}, "mean_difference": 0.0267, "mean_absolute_difference_as_percent_of_the_mean_size": 1.6, "mean_absolute_difference_in_changes_between_members_as_percent_of_their_mean_size": 5.7}, "CCSD(T) against ωB97M-V": {"on_each_member's_sign": {"agree": 3, "disagree": 0}, "on_each_pair's_order": {"agree": 3, "disagree": 0}, "mean_difference": -0.0467, "mean_absolute_difference_as_percent_of_the_mean_size": 2.2, "mean_absolute_difference_in_changes_between_members_as_percent_of_their_mean_size": 4.6}}}]}